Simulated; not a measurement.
{"formula": "RbCaRuCl6", "space_group": "P312", "property": "band gap", "method": {"name": "HSE06, without phonons or spin–orbit coupling", "program": "dft", "known_error": "In our one test on a magnet of a 4d or 5d metal HSE06's gap was about 2 eV wider than the measured one, and in 44 magnetic insulators of 3d metals it missed by 0.7 eV on average."}, "notes": ["Whether the gap is direct is judged in the zone of the magnetic cell, which is twice as large as the crystal's primitive cell and folds its bands.", "An atomic sphere holds only a third to three quarters of a 4d or 5d ion's spin.", "The remaining notes are on the crystal's structure and ground state.", "r²SCAN+rVV10 can choose the wrong magnetic order, or give one to a crystal that really has none."], "caution": "The crystal's structure or ground state is in some doubt; see the notes after the results.", "structure": {"cell": {"a": 6.63, "c": 7.112}, "sites": [["Rb", "1a", 0, 0, 0], ["Ca", "1d", "1/3", "2/3", 0.5], ["Ru", "1f", "2/3", "1/3", 0.5], ["Cl", "6l", 0.3782, 0.0389, 0.6953]], "relaxed_in": "r²SCAN+rVV10", "starting_structure": "a calculated one from the Alexandria database"}, "values": {"band_gap_eV": 2.22, "gap_type": "direct", "least_direct_gap_eV": 2.22, "sizes_of_the_largest_moments_within_atomic_spheres_μB": {"Ru": 0.77}}, "ground_state": {"method": "r²SCAN+rVV10", "program": "dft", "energy_above_hull_meV_per_atom": 69, "band_gap_eV": 0.69, "magnetic_order": "antiferromagnetic", "kind_of_order_is_decided_in_this_method": false}, "notes_on_the_results": {"notes": ["The remaining notes are on the crystal's structure and ground state.", "The magnetic order is undecided, since the lowest states are too close to rank with confidence.", "The gap depends on the order: in r²SCAN+rVV10 and on the same k-points, another state, with a net moment of 1.0 μB per formula unit, has a gap that is 0.15 eV narrower.", "The ground state leaves out spin–orbit coupling, which is strong on Ru, and can change or remove the moments, and with them the order and any gap."]}, "run_times": {"this_property": ["HSE06 single point with band energies (18 atoms, 18 k-points, bands at 5 k-points, spin-polarised): 1.9 min on 16 vCPUs (Intel Xeon)."]}}